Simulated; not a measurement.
{"formula": "CoNi2Sn4", "space_group": "R-3m", "property": "relaxed structure and formation energy", "method": {"name": "r²SCAN", "program": "dft", "known_error": "On magnetic metals in our tests, it missed measured formation enthalpies by 0.08 eV per atom and volumes by 2% on average. Its competing phases and elements may have used any of our builds. Put on one zero, their energies agreed within 0.13 meV per atom in nine of ten, but about one magnetic run in fifty ended in another state."}, "notes": ["A learned potential took the relaxation's first steps, and DFT finished it. No distortion of lower symmetry was looked for, except any that an order of spins or orbitals brings, so the crystal may be unstable against one.", "The values with spin–orbit coupling rest on a further run, with no atom moved and the spins started along c. All the others leave it out.", "The hull is built from a list of measured and predicted phases of these elements, in the same method. Most of those were relaxed by a learned potential and then loosely by DFT, which in a few left the potential's cell as it was.", "In our tests the cohesive energies of 22 transition metals missed by 0.4 eV per atom on average, and a compound carries its elements' errors in proportion.", "The states at the Fermi level are averaged over about 0.1 eV.", "A label such as Sn1 counts that element's sites, in the structure's order.", "r²SCAN puts the magnetic metals Cr, Fe and Co too low in energy beside many of their compounds, so one that has been made can seem unstable, most of all where that element is among its competing phases. In our tests, the formation energies of CoSb, Co₂P, Zr₂Co, HfCo₂, FeGe, FeSi and Cr₃Si lay about 0.1 to 0.2 eV per atom above measured ones, but those of Pt's alloys with Cr or Fe (CrPt₃, FePt, FePt₃ and Fe₃Pt) lay about as far below. r²SCAN puts grey tin, the reference for Sn, about 0.1 eV per atom too far below white tin, the metal (against the real difference in Mehl et al., arXiv:2010.07168). So a metal's formation energy can be about 0.1 eV too high for each Sn atom, as our fit to measured intermetallics also finds, with a wide scatter. That changes its energy above the hull only where elemental Sn is a competing phase.", "r²SCAN can give a metal moments that are too large, or that the real one lacks, and can choose the wrong order."], "values": {"formation_energy_eV_per_atom": -0.062, "energy_above_hull_meV_per_atom": 58, "cohesive_energy_eV_per_atom": 3.93, "band_gap_eV": 0.0, "states_at_fermi_level_per_eV_per_atom": 0.42, "unenhanced_sommerfeld_coefficient_mJ_per_K2_per_mol_of_atoms": 0.99, "density_g_per_cm3": 8.4, "volume_Å3_per_atom": 18.39, "magnetic_order": "antiferromagnetic", "kind_of_order_is_decided_in_this_method": true, "net_moment_μB_per_formula_unit": 0.0, "formation_energy_with_spin_orbit_eV_per_atom": -0.059, "band_gap_with_spin_orbit_eV": 0.0, "states_at_fermi_level_with_spin_orbit_per_eV_per_atom": 0.42, "dimensions_of_bonding": 3, "is_polar": false, "nearest_neighbours_Å": {"Co–Ni": 2.44, "Ni–Sn": 2.58, "Co–Sn": 2.68}, "neighbours": {"Co": "2 Ni at 2.44 Å and 6 Sn at 2.68 Å", "Ni": "1 Co at 2.44 Å and 7 Sn (3 at 2.58, 3 at 2.70 and 1 at 2.79 Å)", "Sn1": "4 Ni (3 at 2.58 and 1 at 2.79 Å) and 6 Sn (3 at 3.01 and 3 at 3.26 Å)", "Sn2": "3 Co at 2.68 Å, 3 Ni at 2.70 Å and 6 Sn (3 at 3.26 and 3 at 3.39 Å)"}, "lowest_mixture_of_other_formulas": [{"formula": "NiSn", "space_group": "P6_3/mmc", "share_of_atoms": 0.571, "formation_energy_eV_per_atom": -0.21}, {"formula": "Sn", "share_of_atoms": 0.286}, {"formula": "Co", "share_of_atoms": 0.143}], "energy_above_that_mixture_meV_per_atom": 58}, "structure": {"cell": {"a": 4.146, "c": 25.939}, "sites": [["Co", "3a", 0, 0, 0], ["Ni", "6c", 0, 0, 0.0942], ["Sn", "6c", 0, 0, 0.2017], ["Sn", "6c", 0, 0, 0.3797]], "relaxed_in": "r²SCAN", "before_relaxation": {"source": "a calculated one from the Alexandria database", "space_group": "R-3m", "cell": {"a": 4.111, "c": 26.909}, "sites": [["Co", "3a", 0, 0, 0], ["Ni", "6c", 0, 0, 0.0939], ["Sn", "6c", 0, 0, 0.2013], ["Sn", "6c", 0, 0, 0.377]]}}, "notes_on_the_results": {"notes": ["The formation energy is relative to ferromagnetic fcc Co (lower in r²SCAN than its usual form), ferromagnetic fcc Ni and grey Sn.", "Another structure of this formula, one from Alexandria in space group C2/m, lies 12 meV per atom below the crystal. That structure has a formation energy of −0.073 eV per atom and 17.6 Å³ per atom, and is listed with 7 atoms in its primitive cell. On its own mesh of k-points, that structure's gap is zero in r²SCAN."]}, "run_times": {"relaxation_and_ground_state": ["The learned potential PET-OMat, first guess at the structure, which DFT may not use (7 atoms): 8 s on 4 vCPUs (AMD EPYC).", "r²SCAN single point, 8 runs: from 9 s (7 atoms, 338 k-points, light settings) to 40 s (14 atoms, 169 k-points, spin-polarised, light settings) on 4 vCPUs, summing to 2.7 min.", "r²SCAN single point, 5 runs (spin-polarised): from 15 s (14 atoms, 196 k-points, light settings) to 48 s (28 atoms, 128 k-points, light settings) on 16 vCPUs (AMD EPYC), summing to 2.3 min.", "r²SCAN relaxation, 3 runs (spin-polarised): from 15 s (7 atoms, 392 k-points, 6 steps) to 45 s (14 atoms, 384 k-points, 4 steps) on 16 vCPUs (AMD EPYC), summing to 78 s.", "r²SCAN relaxation (7 atoms, 392 k-points, 5 steps): 19 s on 4 vCPUs (AMD EPYC).", "r²SCAN single point with band energies (14 atoms, 384 k-points, bands at 254 k-points, spin-polarised): 45 s on 16 vCPUs (AMD EPYC).", "r²SCAN single point with density of states (14 atoms, 80 k-points, 640-point k-mesh for the density of states, spin-polarised): 33 s on 16 vCPUs (AMD EPYC).", "r²SCAN+SOC single point with density of states (14 atoms, 80 k-points, 640-point k-mesh for the density of states): 1.9 min on 16 vCPUs (AMD EPYC).", "Together these used 2.0 vCPU-hours."]}}